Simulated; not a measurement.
{"formula": "PdCrSe4", "space_group": "C2/m", "property": "magnetic ground state among collinear orders", "method": {"name": "r²SCAN+rVV10", "program": "dft", "known_error": "On metals of V to Ni other than oxides and halides in our tests, it told rightly whether a magnet has a net moment or is an antiferromagnet in 82 of 96, made strong magnets' net moments 14% too large on average, and gave moments to 13 of 22 that have no magnetic order. Its competing phases and elements may have used any of our builds. Put on one zero, their energies agreed within 0.13 meV per atom in nine of ten, but about one magnetic run in fifty ended in another state."}, "notes": ["The moments are spins alone, and a site's is that within a sphere whose radius is about 0.4 of its atom's shortest bond.", "A label such as Se1 counts that element's sites, in the structure's order.", "Plain r²SCAN's moments in the antiferromagnetic metals that we tested were about right where the measured ones are large, but 1 to 2 μB too high where those are about 2 μB or less. Plain r²SCAN also gives moments, small or large, to many metals that have no magnetic order.", "Without a U, r²SCAN+rVV10 can turn an insulating sulfide or selenide with moments into a metal, as r²SCAN did GaV₄S₈ in our tests, though most such metals had no gap in HSE06 either."], "caution": "Some of these results are doubtful; see the notes after them.", "structure": {"cell": {"a": 12.227, "b": 3.658, "c": 6.319, "beta": 120.37}, "sites": [["Pd", "2a", 0, 0, 0], ["Cr", "2d", 0, 0.5, 0.5], ["Se", "4i", 0.1275, 0, 0.4612], ["Se", "4i", 0.371, 0, 0.042]], "relaxed_in": "r²SCAN+rVV10", "starting_structure": "a calculated one from the Alexandria database"}, "values": {"magnetic_order": "antiferromagnetic", "kind_of_order_is_decided_in_this_method": true, "net_moment_μB_per_formula_unit": 0.0, "site_moments_μB": {"Cr": [2.72, -2.72], "Se1": [0.13, -0.13], "Se2": [0.05, -0.05]}, "list_of_orders": [{"order": "the ground state's order (spins opposed in none of the Cr–Cr pairs at 3.67 Å, all at 6.31 Å and none at 6.38 Å)", "energy_meV_per_magnetic_atom": -12.6}, {"order": "parallel spins", "energy_meV_per_magnetic_atom": 0}, {"order": "spins opposed in none of the Cr–Cr pairs at 3.67 Å, all at 6.31 Å and all at 6.38 Å", "energy_meV_per_magnetic_atom": 1.5}, {"order": "spins opposed in none of the Cr–Cr pairs at 3.67 Å, none at 6.31 Å and all at 6.38 Å", "energy_meV_per_magnetic_atom": 9.0}, {"order": "spins opposed in all of the Cr–Cr pairs at 3.67 Å, none at 6.31 Å and half at 6.38 Å", "energy_meV_per_magnetic_atom": 26}]}, "ground_state": {"method": "r²SCAN+rVV10", "program": "dft", "energy_above_hull_meV_per_atom": 34}, "notes_on_the_results": {"notes": ["By their coarse meshes of k-points, the list's energies can be several meV off.", "Spins are parallel out to 3.66 Å, and opposed in all of the Cr–Cr pairs at 6.32 Å and in none at 6.38 Å. The spins form alternating (001) layers, 5.5 Å apart.", "This is the lowest state found from eight collinear starts. The list's distances and energies, per Cr, are from rougher runs with fewer k-points, on the structure relaxed from parallel spins. With the two compared states relaxed and with the full k-points, this state lies 13.9 meV per Cr below parallel spins. The list leaves out further states, from +22 up."]}}